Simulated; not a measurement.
{"formula": "CaSiO3", "space_group": "P-1", "property": "dielectric response", "method": {"name": "r²SCAN perturbation theory, at 0 K", "program": "dft", "known_error": "In our tests against measurements, in r²SCAN, electronic permittivities of main-group and closed-shell compounds were typically 4% too high (65 crystals), and static ones under 20 were 4% off (85, mostly measured at room temperature)."}, "notes": ["The indices and the reflectance, at normal incidence, hold well below the gap and above the vibrations, and the polarisability is by Clausius and Mossotti's relation. A single permittivity is a mean over directions, and the single index and the reflectance follow from the mean electronic permittivity. The principal indices are listed lowest first, and the birefringence is their spread.", "Tensors have x along a and y in the plane of a and b, and a Born tensor is that of the atom at its site's listed position, with a row for each direction of the field. An element's sites are numbered in the structure's order.", "The listed frequencies are harmonic, at Γ and transverse, with each degenerate set given once. Stability away from Γ wasn't calculated.", "The remaining notes are on the crystal's structure and ground state.", "A real form can lie above another if it is made at high pressure or temperature. DFT can also misrank two forms, as r²SCAN puts rutile above anatase, and hcp Co above bcc.", "The gap in r²SCAN is typically 20 to 30% too narrow, by our tests."], "values": {"static_permittivity": 8.62, "electronic_permittivity": 2.8, "ionic_permittivity": 5.82, "refractive_index": 1.67, "principal_refractive_indices": [1.656, 1.677, 1.687], "birefringence": 0.031, "reflectance_below_the_gap": 0.063, "electronic_polarisability_Å3_per_formula_unit": 5.61, "static_permittivity_tensor": [[8.73, -0.78, -0.27], [-0.78, 9.13, 0.21], [-0.27, 0.21, 8.0]], "electronic_permittivity_tensor": [[2.78, -0.05, 0.02], [-0.05, 2.81, 0], [0.02, 0, 2.81]], "born_charges_e": [{"site": "Ca1", "mean": 2.43, "tensor": [[2.48, 0.15, 0.05], [0.16, 2.41, 0.05], [-0.01, 0.03, 2.41]]}, {"site": "Ca2", "mean": 2.41, "tensor": [[2.49, 0.03, -0.18], [0.03, 2.47, -0.16], [-0.09, -0.08, 2.27]]}, {"site": "Ca3", "mean": 2.42, "tensor": [[2.24, -0.31, 0.14], [-0.28, 2.35, 0.07], [0.13, 0.05, 2.67]]}, {"site": "Si1", "mean": 2.99, "tensor": [[2.94, -0.18, 0.16], [-0.36, 3.06, -0.13], [0.21, -0.16, 2.98]]}, {"site": "Si2", "mean": 2.98, "tensor": [[2.92, 0.01, 0.16], [-0.01, 2.94, 0.12], [0.05, 0.03, 3.08]]}, {"site": "Si3", "mean": 2.92, "tensor": [[2.76, -0.29, -0.02], [-0.19, 3.08, 0.18], [-0.06, 0.22, 2.92]]}, {"site": "O1", "mean": -1.82, "tensor": [[-1.51, 0.05, 0.03], [0.07, -2.1, 0.32], [0.03, 0.33, -1.85]]}, {"site": "O2", "mean": -1.78, "tensor": [[-1.89, -0.21, 0.19], [-0.21, -1.76, 0.15], [0.25, 0.2, -1.68]]}, {"site": "O3", "mean": -1.78, "tensor": [[-1.53, 0.13, -0.61], [0.12, -1.67, 0.13], [-0.58, 0.13, -2.15]]}, {"site": "O4", "mean": -1.82, "tensor": [[-1.89, -0.22, 0.17], [-0.1, -1.95, 0.1], [0.12, 0.09, -1.62]]}, {"site": "O5", "mean": -1.76, "tensor": [[-1.64, 0.68, 0.01], [0.72, -2.1, -0.01], [0.06, 0, -1.55]]}, {"site": "O6", "mean": -1.8, "tensor": [[-1.99, -0.09, 0.13], [-0.19, -1.77, 0.16], [0.1, 0.13, -1.64]]}, {"site": "O7", "mean": -1.82, "tensor": [[-1.77, -0.11, -0.27], [-0.11, -1.73, -0.2], [-0.3, -0.24, -1.96]]}, {"site": "O8", "mean": -1.8, "tensor": [[-1.99, 0.24, 0.11], [0.2, -1.6, -0.16], [0.13, -0.14, -1.82]]}, {"site": "O9", "mean": -1.77, "tensor": [[-1.6, 0.11, -0.06], [0.15, -1.63, -0.63], [-0.03, -0.6, -2.09]]}], "infrared_active_frequencies_cm-1": [91, 135, 148, 154, 168, 177, 191, 195, 199, 209, 218, 246, 252, 275, 292, 300, 306, 315, 349, 367, 386, 401, 417, 458, 462, 475, 488, 496, 503, 576, 663, 696, 740, 867, 924, 932, 947, 958, 969, 994, 1016, 1039], "permittivity_that_each_adds": [0.15, 0.03, 0.15, 0.25, 0.33, 0.79, 0.33, 0.44, 0.37, 0.43, 0.15, 0.12, 0.14, 0.07, 0.25, 0.18, 0.17, 0.14, 0.1, 0.02, 0.01, 0.1, 0.1, 0.08, 0.07, 0.03, 0.1, 0.06, 0.01, 0.01, 0.02, 0.09, 0.09, 0.0, 0.01, 0.02, 0.09, 0.11, 0.1, 0.04, 0.02, 0.06], "other_optical_frequencies_cm-1": [80, 101, 111, 130, 147, 150, 161, 178, 186, 201, 211, 217, 233, 249, 252, 265, 273, 293, 297, 304, 327, 349, 357, 383, 396, 437, 444, 466, 476, 494, 508, 511, 585, 657, 746, 747, 868, 920, 935, 947, 954, 979, 994, 1037, 1055], "highest_polar_longitudinal_frequency_cm-1": 1103}, "measured": ["Measured: refractive index 1.63 (wollastonite, triclinic, at 589 nm, mean index).", "Measured: refractive index 1.635 (wollastonite, single crystal, at 589 nm, mean index of biaxial crystal).", "Measured: refractive index 1.61 (wollastonite, at 589 nm, anisotropic crystal).", "Measured: size of the birefringence 0.0135 (wollastonite, single crystal, average value for the natural mineral).", "Measured: size of the birefringence 0.014 (wollastonite, single crystal, at 589 nm).", "Measured: size of the birefringence 0.014 (wollastonite, triclinic, at 589 nm, natural mineral).", "Measured: static permittivity 6.6 (wollastonite, ceramic, at 1 MHz).", "Measured: static permittivity 6 (wollastonite)."], "structure": {"cell": {"a": 6.653, "b": 6.696, "c": 9.276, "alpha": 69.73, "beta": 83.48, "gamma": 75.99}, "sites": [["Ca", "2i", 0.0741, 0.4214, 0.3354], ["Ca", "2i", 0.238, 0.2554, 0.0005], ["Ca", "2i", 0.41, 0.7677, 0.3524], ["Si", "2i", 0.0428, 0.0219, 0.6988], ["Si", "2i", 0.2704, 0.7736, 0.9845], ["Si", "2i", 0.3927, 0.661, 0.7062], ["O", "2i", 0.0431, 0.7305, 0.4035], ["O", "2i", 0.1281, 0.6001, 0.0603], ["O", "2i", 0.1364, 0.0044, 0.8628], ["O", "2i", 0.1399, 0.1106, 0.264], ["O", "2i", 0.2449, 0.9012, 0.6135], ["O", "2i", 0.2677, 0.471, 0.7431], ["O", "2i", 0.386, 0.8432, 0.0946], ["O", "2i", 0.4127, 0.3831, 0.4058], ["O", "2i", 0.4534, 0.6898, 0.8648]], "relaxed_in": "r²SCAN", "starting_structure": "a measured one from the Crystallography Open Database"}, "ground_state": {"method": "r²SCAN", "program": "dft", "energy_above_hull_meV_per_atom": 14, "magnetic_order": "none"}, "notes_on_the_results": {"notes": ["Of the 5.82 that the ions add to the mean permittivity, 0.79 comes from the vibration at 177 cm⁻¹ (kinetic energy 49% Ca, 40% O and 11% Si). The lowest vibration that adds 0.1 or more is at 91 cm⁻¹ (53% Ca and 37% O), and adds 0.15. The polar vibrations' mean frequency, weighted by what each adds and taken over inverse squares, is 208 cm⁻¹.", "The lowest optical vibration's kinetic energy is 41% Ca, 40% O and 20% Si, and the highest one's 53% O and 46% Si.", "The structure's symmetry forbids piezoelectricity.", "The remaining notes are on the crystal's structure and ground state.", "The crystal lies 14 meV per atom above another structure of this formula, a measured one (COD 9005777) in space group P-1 too but with its atoms arranged differently."]}, "run_times": {"this_property": ["r²SCAN DFPT Γ-point phonons, permittivity and Born charges with their ground state (30 atoms, 32 k-points): 27 min on 16 vCPUs (Intel Xeon)."]}}